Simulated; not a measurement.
{"material": "amorphous Al₅₄La₃₁Si₁₅ oxide", "family": "amorphous high-κ oxides", "design": {"base": "Al", "second": "La", "second_percent": 31, "third": "Si", "third_percent": 15, "fourth": null, "fourth_percent": 0, "nitrogen": 0}, "nominal_atomic_percent": {"Al": 20.97, "La": 12.04, "O": 61.17, "Si": 5.83}, "method": "One cell of this glass, which learned potentials quenched from the melt and DFT then relaxed. One cell's values scatter about the glass's. Springs kept the hot anions from pairing. So fast a quench leaves more disorder than a real glass has, and the composition may really crystallise or unmix. VASP then calculated the cells in r²SCAN+rVV10 at one k-point, without spin. A learned potential proposes how the ions follow a strain or a field, and directions in which it slides are pinned. That can leave one cell's modulus a fifth too high. The moduli are Voigt's averages, an upper bound. Neighbours are counted within 1.32 times the cation's usual distance to its three nearest anions, and their means are over the cations. The mean bond length averages each kind of bond's median. The formation energy is from the elements' crystals and molecules, with no correction. The electrons' responses are plain r²SCAN's. The spectrum is of independent electrons on a finer mesh, with the empty bands raised by HSE06's shift. Tauc's line is fitted where α is 30,000 to 200,000 per cm, and no gap is given where it ends well below the cells' lowest transitions. The index is at 633 nm, from ε∞ in a finite field, with that spectrum's dispersion.", "check_against_measurements": {"summary": "Against measurements on dense films and bulk glasses of oxides and oxynitrides, this method's mean error, and its root-mean-square error in a change, were: density 1% low and 5% (45 cases); Young's modulus 18% low and 21% (29 cases); index 1% high and 3% (34 cases); dielectric constant κ 3% low and 37% (76 cases); Tauc gap 13% low and 23% (31 cases, and 1 with no value). Over amorphous materials of all sorts, they were 1% high and 2% for 50 bond lengths, and 1% high and 13% for 53 coordination numbers. No formation energy or thermal conductivity was compared.", "properties": {"density": {"bar": "met", "least_change_taken_as_resolved": "12%"}, "Young's modulus": {"bar": "missed, with an error in a change of 21% (23% among films), against a bar of 11% and 64% for predicting no change", "least_change_taken_as_resolved": "26%"}, "refractive index": {"bar": "missed, with an error in a change of 4.1% among films, against a bar of 3.5% and 19% for predicting no change", "least_change_taken_as_resolved": "7%"}, "dielectric constant κ": {"bar": "missed, with an error in a change of 37% (45% among films), against a bar of 15% and 90% for predicting no change", "least_change_taken_as_resolved": "57%"}, "Tauc gap": {"bar": "missed, with an error in a change of 23%, against a bar of 9% and 39% for predicting no change", "least_change_taken_as_resolved": "26%"}, "mean bond length": {"bar": "missed, with an error in a change of 2.7% among films, against a bar of 2% and 22% for predicting no change", "least_change_taken_as_resolved": "4%"}, "mean coordination number": {"bar": "missed, with an error in a change of 13% (15% among films), against a bar of 10% and 69% for predicting no change", "least_change_taken_as_resolved": "17%"}}}, "atoms_in_the_cell": {"Al": 21, "La": 13, "O": 63, "Si": 6}, "density_g_per_cm3": 4.171, "youngs_modulus_gpa": 100.228, "mean_coordination": 5.15, "mean_bond_length_angstrom": 2.114, "formation_energy_ev_per_atom": -3.386, "static_dielectric_constant": 13.377, "refractive_index": 1.769, "tauc_gap_ev": 6.096, "bulk_modulus_gpa": 89.052, "shear_modulus_gpa": 38.185, "electronic_dielectric_constant": 3.07, "hse06_gap_between_levels_at_gamma_ev": 5.302, "failures": [], "structure_from_the_learned_potential": {"cubic_cell_side_angstrom": 11.228, "positions_angstrom": {"Al": [[7.987, 8.105, 9.428], [9.94, 6.116, 7.443], [1.551, 5.349, 3.039], [1.918, 9.462, 10.818], [7.692, 9.496, 6.7], [8.932, 2.516, 5.01], [8.015, 6.813, 2.611], [6.684, 3.142, 0.842], [0.329, 5.448, 9.878], [8.725, 4.889, 0.015], [6.883, 1.43, 3.282], [2.463, 9.982, 6.518], [6.795, 3.8, 9.359], [3.425, 1.242, 7.984], [6.273, 6.317, 0.252], [3.097, 7.46, 0.901], [4.48, 3.807, 6.997], [4.124, 4.896, 1.294], [0.211, 2.544, 3.716], [5.363, 10.542, 4.97], [10.004, 5.456, 4.311]], "La": [[11.006, 0.413, 6.844], [3.536, 2.165, 4.014], [1.153, 4.031, 6.477], [4.329, 1.055, 0.196], [9.982, 8.622, 4.84], [7.482, 9.808, 1.148], [2.083, 10.078, 3.246], [2.973, 6.684, 8.502], [4.858, 9.288, 9.253], [7.061, 0.648, 8.688], [10.726, 7.794, 1.151], [6.727, 6.215, 6.574], [10.258, 2.1, 11.093]], "O": [[3.836, 2.251, 6.57], [8.979, 4.632, 7.194], [3.523, 3.472, 0.433], [8.588, 6.268, 1.042], [6.149, 2.593, 10.437], [6.433, 10.617, 6.328], [5.955, 3.995, 7.882], [8.747, 7.044, 8.282], [10.662, 1.657, 2.337], [5.864, 9.352, 3.709], [0.271, 5.72, 8.124], [3.019, 0.659, 2.445], [5.983, 4.71, 1.173], [10.76, 10.294, 3.088], [5.518, 0.847, 4.174], [8.416, 3.347, 0.793], [3.036, 4.696, 7.389], [7.318, 9.405, 8.439], [2.952, 8.065, 10.43], [2.09, 0.229, 7.464], [3.953, 8.384, 2.219], [9.534, 11.046, 0.48], [0.34, 9.935, 10.311], [6.074, 1.831, 1.792], [9.677, 0.166, 9.145], [4.184, 4.472, 3.059], [1.206, 2.357, 11.041], [9.162, 8.924, 10.478], [7.756, 8.06, 5.737], [1.374, 3.633, 3.034], [6.272, 10.821, 10.772], [10.454, 6.372, 5.77], [10.268, 3.703, 4.614], [2.487, 5.969, 1.694], [2.479, 5.623, 4.604], [1.222, 1.982, 5.081], [8.352, 2.895, 9.09], [10.847, 2.792, 7.912], [4.837, 0.377, 8.545], [9.956, 1.104, 4.596], [0.358, 6.975, 10.617], [4.915, 4.685, 5.51], [8.24, 0.267, 2.842], [8.362, 5.853, 3.98], [2.999, 8.797, 7.652], [11.178, 6.133, 3.137], [3.154, 2.383, 9.322], [6.372, 7.316, 2.11], [10.235, 4.519, 10.493], [5.25, 7.075, 8.008], [4.475, 6.378, 0.29], [6.722, 7.859, 10.654], [1.917, 4.716, 9.978], [3.62, 10.326, 5.201], [7.277, 5.246, 10.225], [7.584, 2.77, 4.06], [4.879, 6.887, 4.247], [1.669, 8.767, 1.247], [8.851, 8.353, 2.676], [3.171, 10.609, 10.601], [8.691, 2.072, 6.696], [9.329, 10.096, 6.451], [0.954, 9.752, 5.579]], "Si": [[10.015, 10.327, 10.315], [5.241, 8.009, 3.102], [4.087, 5.448, 4.349], [9.871, 0.413, 3.077], [9.271, 3.152, 7.773], [2.396, 3.26, 10.475]]}}, "structure_relaxed_by_dft": {"cubic_cell_side_angstrom": 11.221, "positions_angstrom": {"Al": [[7.977, 8.101, 9.437], [9.932, 6.123, 7.442], [1.543, 5.357, 3.033], [1.918, 9.466, 10.811], [7.693, 9.485, 6.703], [8.915, 2.519, 5.007], [8.025, 6.805, 2.606], [6.675, 3.142, 0.864], [0.333, 5.453, 9.875], [8.729, 4.893, 0.022], [6.864, 1.43, 3.291], [2.458, 9.938, 6.503], [6.792, 3.804, 9.362], [3.411, 1.236, 7.969], [6.242, 6.311, 0.233], [3.09, 7.446, 0.891], [4.475, 3.791, 6.987], [4.112, 4.89, 1.286], [0.194, 2.531, 3.735], [5.356, 10.521, 4.958], [9.992, 5.451, 4.308]], "La": [[11.007, 0.417, 6.833], [3.524, 2.175, 4.014], [1.138, 4.07, 6.45], [4.329, 1.061, 0.175], [9.984, 8.613, 4.834], [7.454, 9.803, 1.162], [2.085, 10.064, 3.236], [2.988, 6.654, 8.537], [4.859, 9.295, 9.227], [7.062, 0.667, 8.662], [10.72, 7.809, 1.131], [6.722, 6.193, 6.565], [10.246, 2.104, 11.086]], "O": [[3.819, 2.242, 6.551], [8.97, 4.637, 7.185], [3.518, 3.465, 0.422], [8.649, 6.263, 1.059], [6.154, 2.597, 10.444], [6.407, 10.578, 6.334], [5.95, 3.964, 7.881], [8.753, 7.049, 8.295], [10.66, 1.665, 2.317], [5.877, 9.354, 3.68], [0.269, 5.72, 8.122], [3.033, 0.651, 2.446], [5.973, 4.716, 1.172], [10.758, 10.288, 3.08], [5.503, 0.847, 4.192], [8.408, 3.352, 0.797], [3.035, 4.693, 7.366], [7.333, 9.416, 8.446], [2.986, 8.094, 10.431], [2.093, 0.197, 7.448], [3.958, 8.343, 2.216], [9.502, 11.052, 0.512], [0.318, 9.928, 10.362], [6.054, 1.826, 1.802], [9.658, 0.171, 9.162], [4.189, 4.47, 3.051], [1.2, 2.348, 11.019], [9.14, 8.92, 10.502], [7.765, 8.038, 5.758], [1.362, 3.642, 3.084], [6.256, 10.815, 10.768], [10.46, 6.361, 5.767], [10.253, 3.706, 4.624], [2.487, 5.952, 1.685], [2.49, 5.663, 4.582], [1.22, 1.986, 5.102], [8.353, 2.898, 9.09], [10.845, 2.795, 7.891], [4.835, 0.388, 8.525], [9.972, 1.133, 4.57], [0.418, 6.985, 10.61], [4.907, 4.673, 5.507], [8.226, 0.27, 2.858], [8.35, 5.852, 3.988], [2.995, 8.764, 7.646], [11.167, 6.15, 3.144], [3.144, 2.387, 9.294], [6.383, 7.302, 2.09], [10.235, 4.526, 10.485], [5.262, 7.042, 8.021], [4.451, 6.354, 0.252], [6.706, 7.856, 10.654], [1.917, 4.717, 9.965], [3.617, 10.268, 5.184], [7.275, 5.253, 10.23], [7.562, 2.777, 4.063], [4.914, 6.879, 4.251], [1.69, 8.757, 1.25], [8.852, 8.353, 2.674], [3.148, 10.631, 10.564], [8.683, 2.062, 6.692], [9.316, 10.113, 6.425], [0.943, 9.728, 5.569]], "Si": [[9.988, 10.327, 10.341], [5.259, 7.995, 3.092], [4.099, 5.45, 4.341], [9.862, 0.415, 3.052], [9.265, 3.153, 7.764], [2.39, 3.256, 10.456]]}}, "run_times": ["melt and quench on the learned potential PET-MAD-S 1.6, 6 runs (98 to 103 atoms): 4,817 to 7,518 s each on 4 vCPUs (AMD EPYC, Intel Xeon).", "r²SCAN+rVV10 relaxation in VASP, 6 runs (98 to 103 atoms): 272 to 1,477 s each on 16 vCPUs (AMD EPYC, Intel Xeon).", "r²SCAN response to a field in VASP, 4 runs (98 to 103 atoms): 1,486 to 3,408 s each on 16 vCPUs (AMD EPYC, Intel Xeon).", "r²SCAN+rVV10 force constants in VASP, 4 runs (98 to 103 atoms): 542 to 1,294 s each on 16 vCPUs (AMD EPYC, Intel Xeon).", "r²SCAN+rVV10 elastic constants in VASP, 6 runs (98 to 103 atoms): 867 to 1,779 s each on 16 vCPUs (AMD EPYC, Intel Xeon).", "HSE06 levels in VASP, 4 runs (98 to 103 atoms): 210 to 296 s each on 16 vCPUs (AMD EPYC, Intel Xeon).", "r²SCAN optical spectrum in VASP, 4 runs (98 to 103 atoms): 618 to 1,117 s each on 16 vCPUs (AMD EPYC)."]}